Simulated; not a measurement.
{"formula": "C13H12HgN8", "space_group": "P-1", "property": "relaxed structure and formation energy", "method": {"name": "r²SCAN+rVV10", "program": "dft", "known_error": "On molecular and organic crystals with hydrogen in our tests, none with a Hubbard U, it put 14 formation energies 0.1 eV per atom below their measured enthalpies, and made volumes 5% too small, on average. Its competing phases and elements may have used any of our builds. Put on one zero, their energies agreed within 0.13 meV per atom in nine of ten, but about one magnetic run in fifty ended in another state."}, "notes": ["DFT took every step of the relaxation. No distortion of lower symmetry was looked for, except any that an order of spins or orbitals brings, so the crystal may be unstable against one.", "The values with spin–orbit coupling rest on a further run, with no atom moved. All the others leave it out.", "The hull is built from a list of measured and predicted phases of these elements, in the same method. Most of those were relaxed by a learned potential and then loosely by DFT, which in a few left the potential's cell as it was.", "The formation energy leaves out zero-point energy, which matters with so much hydrogen.", "The cohesive energy is relative to free atoms, and not to free molecules.", "An organic compound can lie far above the hull and still keep, since its bonds change only over high barriers.", "The groups are judged by their atoms' distances, and leave out bonds to metals.", "A label such as C1 counts that element's sites, in the structure's order.", "Our list of phases has no other structure of this formula, so none was compared.", "r²SCAN makes azides too stable beside N₂. In our tests without dispersion, 11 metal azides all came out below their measured formation enthalpies (Gray and Waddington, 1956, Proc. R. Soc. Lond. A 235, 106), by 0.5 to 1.1 eV for each N₃ group. So an azide can seem stable though the real one would release energy by giving off N₂."], "caution": "Some of these results are doubtful; see the notes after them.", "structure": {"cell": {"a": 6.55, "b": 10.319, "c": 11.632, "alpha": 70.42, "beta": 69.34, "gamma": 75.16}, "sites": [["Hg", "2i", 0.2124, 0.1111, 0.4834], ["C", "2i", 0.1816, 0.3984, 0.218], ["C", "2i", 0.196, 0.4765, 0.0935], ["C", "2i", 0.2026, 0.0755, 0.7664], ["C", "2i", 0.219, 0.4519, 0.303], ["C", "2i", 0.231, 0.1075, 0.8659], ["C", "2i", 0.2419, 0.2987, 0.6351], ["C", "2i", 0.2467, 0.3982, 0.5111], ["C", "2i", 0.2465, 0.6114, 0.0496], ["C", "2i", 0.2678, 0.2408, 0.847], ["C", "2i", 0.2736, 0.3378, 0.7304], ["C", "2i", 0.2584, 0.6965, 0.9157], ["C", "2i", 0.2661, 0.5884, 0.2605], ["C", "2i", 0.28, 0.6656, 0.1357], ["N", "2i", 0.1655, 0.0053, 0.3652], ["N", "2i", 0.2242, 0.048, 0.2509], ["N", "2i", 0.2084, 0.3637, 0.4255], ["N", "2i", 0.208, 0.1692, 0.6544], ["N", "2i", 0.2764, 0.0836, 0.1408], ["N", "2i", 0.2787, 0.6887, 0.5613], ["N", "2i", 0.326, 0.778, 0.5822], ["N", "2i", 0.3754, 0.8686, 0.6039], ["H", "2i", 0.0973, 0.7592, 0.9104], ["H", "2i", 0.1403, 0.2943, 0.2513], ["H", "2i", 0.1691, 0.4319, 0.0288], ["H", "2i", 0.1795, 0.9726, 0.7737], ["H", "2i", 0.227, 0.0295, 0.956], ["H", "2i", 0.2827, 0.5002, 0.4987], ["H", "2i", 0.2917, 0.2672, 0.9234], ["H", "2i", 0.2984, 0.4439, 0.7111], ["H", "2i", 0.2897, 0.6353, 0.3247], ["H", "2i", 0.305, 0.6309, 0.851], ["H", "2i", 0.3167, 0.7711, 0.104], ["H", "2i", 0.3781, 0.7679, 0.8801]], "relaxed_in": "r²SCAN+rVV10", "before_relaxation": {"source": "a measured one from the Crystallography Open Database", "space_group": "P-1", "cell": {"a": 6.675, "b": 10.361, "c": 11.596, "alpha": 71.53, "beta": 73.69, "gamma": 78.32}, "sites": [["Hg", "2i", 0.2272, 0.1062, 0.483], ["C", "2i", 0.187, 0.401, 0.2173], ["C", "2i", 0.2008, 0.4808, 0.0951], ["C", "2i", 0.2161, 0.0737, 0.7636], ["C", "2i", 0.2218, 0.4514, 0.3062], ["C", "2i", 0.2313, 0.1076, 0.8668], ["C", "2i", 0.2357, 0.2978, 0.6401], ["C", "2i", 0.2377, 0.3962, 0.5177], ["C", "2i", 0.2495, 0.6146, 0.0581], ["C", "2i", 0.2526, 0.242, 0.8535], ["C", "2i", 0.2537, 0.338, 0.7397], ["C", "2i", 0.2624, 0.7024, 0.9251], ["C", "2i", 0.2687, 0.5867, 0.2706], ["C", "2i", 0.2809, 0.6652, 0.1481], ["N", "2i", 0.1308, 0.0207, 0.3662], ["N", "2i", 0.2096, 0.0428, 0.257], ["N", "2i", 0.2117, 0.3607, 0.4278], ["N", "2i", 0.2173, 0.1662, 0.6534], ["N", "2i", 0.2742, 0.0616, 0.1514], ["N", "2i", 0.2874, 0.6893, 0.5583], ["N", "2i", 0.3375, 0.7787, 0.5782], ["N", "2i", 0.3943, 0.8705, 0.598], ["H", "2i", 0.1247, 0.755, 0.9177], ["H", "2i", 0.153, 0.3101, 0.2405], ["H", "2i", 0.1767, 0.4438, 0.0357], ["H", "2i", 0.2043, 0.9812, 0.7717], ["H", "2i", 0.2272, 0.0401, 0.945], ["H", "2i", 0.2587, 0.4882, 0.5049], ["H", "2i", 0.2663, 0.2679, 0.9223], ["H", "2i", 0.2667, 0.4308, 0.7295], ["H", "2i", 0.2917, 0.624, 0.3302], ["H", "2i", 0.3038, 0.6436, 0.8685], ["H", "2i", 0.312, 0.7568, 0.1249], ["H", "2i", 0.367, 0.7657, 0.9026]]}}, "values": {"formation_energy_eV_per_atom": 0.131, "energy_above_hull_meV_per_atom": 318, "cohesive_energy_eV_per_atom": 4.79, "band_gap_eV": 1.99, "gap_is_direct": false, "least_direct_gap_eV": 2.02, "density_g_per_cm3": 2.33, "volume_Å3_per_atom": 10.07, "magnetic_order": "none", "formation_energy_with_spin_orbit_eV_per_atom": 0.131, "band_gap_with_spin_orbit_eV": 1.96, "least_direct_gap_with_spin_orbit_eV": 2.0, "covalent_groups_of_non_metals_per_formula_unit": {"C13H12N2": 1, "N3": 2}, "dimensions_of_bonding": 0, "is_polar": false, "nearest_neighbours_Å": {"C–H": 1.08, "N–N": 1.15, "C–N": 1.28, "C–C": 1.38, "Hg–N": 2.16}, "neighbours": {"Hg": "6 N at 2.16 to 2.77 Å [1 more N at 2.96 Å]", "C1, C2, C5, C9, C10, C12 and C13": "1 H at 1.08 to 1.09 Å and 2 C at 1.38 to 1.40 Å (C–C–C 119 to 122°)", "C3 and C7": "1 H at 1.08 to 1.09 Å, 1 N at 1.28 to 1.33 Å and 1 C at 1.39 to 1.46 Å (N–C–C 120 to 122°)", "C4 and C6": "2 C at 1.39 to 1.46 Å and 1 N at 1.34 to 1.40 Å", "C8": "3 C (2 at 1.40 and 1 at 1.50 Å)", "C11": "3 H (2 at 1.09 and 1 at 1.10 Å) and 1 C at 1.50 Å", "N1": "1 N at 1.20 Å and 2 Hg at 2.16 and 2.77 Å", "N2 and N7": "2 N at 1.15 to 1.20 Å (177 to 180° apart)", "N3 and N4": "2 C at 1.28 to 1.40 Å (120 to 123° apart) and 1 Hg at 2.25 to 2.46 Å", "N5 and N6": "1 N at 1.15 to 1.16 Å", "N8": "1 N at 1.19 Å and 2 Hg at 2.56 and 2.59 Å", "H1, H2, H3, H4, H5, H6, H7, H8, H9, H10, H11 and H12": "1 C at 1.08 to 1.10 Å"}, "shortest_distances_of_other_pairs_Å": {"Hg–C": 3.1, "Hg–Hg": 3.88}, "lowest_mixture_of_other_formulas": [{"formula": "C3H6N6", "space_group": "P2_1/c", "share_of_atoms": 0.441, "formation_energy_eV_per_atom": -0.23}, {"formula": "C", "share_of_atoms": 0.294}, {"formula": "NH3", "space_group": "P2_13", "share_of_atoms": 0.235, "formation_energy_eV_per_atom": -0.365, "structure_is_from": "the Materials Project"}, {"formula": "Hg", "share_of_atoms": 0.029}], "energy_above_that_mixture_meV_per_atom": 318}, "measured": ["Measured at 160 K: a = 6.675 Å, b = 10.361 Å, c = 11.596 Å, α = 71.53°, β = 73.69° and γ = 78.32° (Dalton transactions, 2013; COD 7022304). The relaxed volume is 5.5% smaller. In the measured cell, the relaxed fractional coordinates put every atom within 0.28 Å of its measured place."], "notes_on_the_results": {"notes": ["Its volume ends 5% smaller than in the measured structure from which it began. The calculation leaves out thermal and zero-point expansion.", "Through its 6 N, Hg shares edges with 2 Hg. That count leaves out C.", "The strongest bonds, judged by their lengths, form separate Hg₂C₂₆N₁₆H₂₄ groups, and the shortest contact between those is H–H at 2.25 Å. Between atoms other than H it is Hg–N at 2.77 Å.", "Started from a learned potential's guess instead, DFT ends with 68 of the 68 atoms over 0.15 Å from the places that are given, by up to 1.23 Å for H, in a cell that is strained by up to 16%. That is 52 meV higher for all 68 atoms together, though on another k-mesh.", "The formation energy is relative to solid Hg, graphite, N₂ molecules and H₂ molecules.", "No moments survive from a start with parallel spins.", "The band gap is indirect, from a point near k = (−0.14, 0.44, 0.01) to the zone-boundary point k = (0.5, 0.5, 0.5). The least direct gap lies at a point near k = (−0.29, 0.36, 0.32). Here k is in the reciprocal axes of the conventional cell.", "In our tests on crystals of molecules, so narrow a gap in r²SCAN+rVV10 was typically 25 to 40% narrower than HSE06's, which may itself be too narrow."]}, "run_times": {"relaxation_and_ground_state": ["The learned potential PET-MAD, first guess at the structure, which DFT may not use (68 atoms): 41 s on 4 vCPUs (Intel Xeon).", "r²SCAN+rVV10 single point, 3 runs (68 atoms): from 7 s (12 k-points) to 34 s (18 k-points, spin-polarised) on 16 vCPUs, summing to 59 s.", "r²SCAN+rVV10 relaxation, 7 runs (68 atoms): from 8 s (16 k-points, 2 steps) to 52 s (18 k-points, 20 steps) on 16 vCPUs, summing to 4.0 min.", "r²SCAN+rVV10 single point with band energies, 2 runs (68 atoms, 18 k-points): 41 s (bands at 40 k-points) and 45 s (bands at 82 k-points) on 16 vCPUs (Intel Xeon).", "r²SCAN+rVV10+SOC single point with band energies (68 atoms, 12 k-points, bands at 15 k-points): 22 s on 16 vCPUs (AMD EPYC).", "Together these used 1.9 vCPU-hours."]}}